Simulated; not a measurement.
{"film": "amorphous Ga–Zn oxide (Ga:Zn = 2:1)", "defect": "one H in an oxygen vacancy", "method": "Plane-wave PAW DFT in VASP 6.6.1, with the potentials In_d, Ga_d_GW, Zn, O and H, at 450 eV, in a periodic amorphous cell of about 72 metal atoms, made self-consistent at the one k-point (¼, ¼, ¼). Each run begins with a rough one in PBEsol, which in a charged cell gives a BRMIX warning, as it starts from neutral atoms. Every run is a single point at a structure that r²SCAN relaxed in our DFT code, in a cell that a learned potential had quenched. A defect's structure is a minimum from a search about one site. It needn't be the lowest there, nor its charge the stable one. The cell has one defect for about 100 O, and a uniform background cancels any charge. Its O are matched to the perfect film's by the least movement, which also names any vacant site, and a distance from the defect is from the nearest of that site and its H. r²SCAN and LAK are meta-GGAs, and HSE06 is a screened hybrid. A shift is a core electron's binding energy, as XPS sees it, less its element's mean in the perfect cell. An initial-state shift has no hole, and is that of the depth of r²SCAN's 1s level, for the metals too. A shift with the hole comes from the cost in total energy of taking an electron from one atom's O 1s, In 3d, Ga 2p or Zn 2p shell and out of the cell, while the valence electrons relax, without spin, and the atoms and the other core electrons are held. That cost less the 1s level's depth is set against its mean over eight O, or two atoms of that metal, drawn at random from the perfect cell, and the difference is added to the initial-state shift. A defect's cell is aligned with the perfect one on the levels of the half of the atoms that lie furthest from the defect. The atoms described are any hydroxyl's O, the nearest metal to any H on metal and, where electrons are trapped, the nearby metal or pair of metals whose spheres gain most s electrons in r²SCAN. Beside an H, those must also match the metals that hold the electrons in our DFT code. If that leaves no O or no metal, the most changed one is added, which is that within 4 Å whose 1s level the defect moves most, up or down. In, Ga and Zn count as bonded to O within 2.65, 2.35 and 2.5 Å, and to H within 2.45, 2.2 and 2.25, and H to O within 1.3.", "film's_making": "The film is modelled by 8 cubic, periodic and stoichiometric cells of 168 atoms, with no surface and no hydrogen of their own. A learned potential cooled each from a melt, at 10 K/ps from 1,900 to 700 K, at no pressure. r²SCAN relaxed the cells to zero pressure, though a cube keeps a shear stress of about 1 GPa, and aged them: it put a vacancy (neutral, and +2) or a proton at each O, or a hydride beside each metal atom, relaxed, undid that and relaxed again, and kept any form that was over 0.04 eV lower with no O–O or metal–metal bond. A wider search can still find lower ones. A sputtered or ALD film isn't made so, and its structure may differ.", "known_errors": "An initial-state shift can have the wrong sign beside a defect: in our first 450 or so defects, r²SCAN's hole added 0.4 to 1.0 eV at a hydroxyl, and took 0.3 to 1.0 eV from a metal with trapped electrons, 0.2 ± 0.1 from a hydride's metal and 0.1 ± 0.2 from an O beside a vacancy. Beside a charged defect that was alone, with no free carriers, the shifts would be roughly 0.2 eV higher for each positive charge and lower for each negative one, which can be 100% of them, and that isn't added. The few drawn atoms leave the zero of the shifts with a hole unsure by about 0.04 eV, or 8% of a shift of 0.5 eV. In five defects' cells, a cutoff of 600 eV or four k-points moved r²SCAN's shifts by at most 0.01 eV, or 2% of their mean size. Between gases, such shifts were within about 5% of those of PySCF with all electrons, though each metal had only two or three gases. No larger cell was tried, and no second code has repeated a film.", "lab_check": "Against hydroxyls' measured O 1s shifts in eight crystalline hydroxides and oxyhydroxides, r²SCAN's were 14% (0.16 eV) off on average, mostly too small, which passes our bar of 25%. LAK's and HSE06's were 12% off. In amorphous InGaZnO₄, ZnGa₂O₄ and ZnAl₂O₄, seven separations of O 1s from a metal's line, less the same in that metal's own oxide, were 92% (0.23 eV) off in r²SCAN, which misses that bar, though the sources themselves scatter by 0.1 to 0.3 eV. The shifts of metal–metal bonds in GaSe and InSe had the right sign and were 33% too small, but are too few for a test. No shift at a vacancy or a hydride was checked.", "series": "XPS shifts: single H atoms in oxygen vacancies in amorphous Ga–Zn oxide (Ga:Zn = 2:1)", "cell": {"name": "cell 8, site 148", "atoms_with_no_defect": "Ga48 Zn24 O96", "side_Å": 12.94, "film's_density_g/cm³": 5.08}, "charge": "−1", "hydrogen_is": "H on metal", "metals_about_the_vacant_site_in_the_perfect_film": "Ga2Zn", "atoms_within_4_Å_of_the_defect_or_described_below,_by_their_numbers_in_this_cell,_xyz_in_Å": "the vacant site: -2.79 -2.84 -0.86; H 167: 0.00 0.00 0.00; Zn 57: -1.61 -3.28 -0.82; Ga 35: -3.93 -3.56 -0.54; Ga 32: -0.71 0.10 1.41; O 124: -1.90 -1.27 -0.99; Zn 49: 0.89 -1.59 -0.55; O 156: -4.64 -1.80 -0.30; Ga 40: -3.34 -0.54 0.01; Zn 62: 2.18 0.42 1.42; O 140: 0.68 -0.23 2.55; O 78: 0.46 -1.11 -2.41; O 115: -0.89 1.96 1.63; O 112: 2.58 -0.94 0.08; O 166: 1.85 2.03 0.37; Ga 31: -1.30 -0.35 -2.42; Ga 28: 0.20 2.89 0.44; O 109: -4.45 -4.14 1.19; O 163: -2.34 -0.70 1.65; O 97: -0.51 -3.98 -2.45; O 81: -0.02 -3.02 0.31; O 116: -5.18 -4.47 -1.72; O 158: -0.94 2.78 -1.03; O 130: -1.72 -1.64 -3.79; Zn 69: 2.52 1.93 -1.44; O 94: -3.32 0.87 -1.21; Ga 16: -0.12 -2.54 -3.47; Zn 64: -5.17 -3.98 -3.53; O 75: -1.07 -5.64 1.12; O 100: 1.24 2.30 -2.81; O 141: -1.44 1.19 -3.39; Ga 15: -0.56 2.71 -2.80; O 96: -4.66 -0.86 -3.73; Zn 54: -2.82 2.76 -0.55", "about_this_form": ["Its H is bonded as at charge +1, and metals nearby trap the two further electrons. Except in Ga-rich films with no In, such forms nearly always lie over their site's form at +1 in HSE06, even with the Fermi level at the conduction edge.", "The film doesn't go back once this defect is undone, so its changes include a lasting rearrangement."], "atoms": [{"line": "O 1s of atom 75", "is": "the most changed O within 4 Å", "neighbours_(and_how_many_O_each_metal_has)": "Ga at 1.85 Å (4 O), Zn at 1.87 Å (4 O), Zn at 1.95 Å (4 O)", "from_the_defect_Å": 3.83, "in_the_perfect_film": "Zn at 1.93 Å (4 O), Ga at 1.99 Å (4 O), Zn at 1.99 Å (4 O), Zn at 2.09 Å (4 O)", "moved_from_there_Å": 0.43, "initial-state_shift_in_r²SCAN_eV": -0.76, "of_which_the_change_from_the_perfect_film_eV": -0.83, "shift_with_the_hole_eV": {"r²SCAN": -0.86, "LAK": -0.9, "HSE06": -0.93}}, {"line": "Ga 2p of atom 32", "is": "the nearest metal to an H on metal", "neighbours": "O at 1.82, 1.84 and 1.88 Å; H at 1.58 Å; nearest metal Zn at 2.90 Å", "from_the_defect_Å": 1.58, "in_the_perfect_film": "O at 1.82, 1.83, 1.86 and 1.87 Å; nearest metal Ga at 2.92 Å", "moved_from_there_Å": 0.25, "initial-state_shift_in_r²SCAN_eV": 0.08, "of_which_the_change_from_the_perfect_film_eV": -0.01, "shift_with_the_hole_eV": {"r²SCAN": -0.11, "LAK": -0.11, "HSE06": -0.13}}, {"line": "Ga 2p of atom 35", "is": "a metal with a share of the trapped electrons", "neighbours": "O at 1.90, 1.92 and 1.94 Å; nearest metal Zn at 2.35 Å", "from_the_defect_Å": 1.39, "in_the_perfect_film": "O at 1.82, 1.83, 1.84 and 1.86 Å; nearest metal Ga at 2.72 Å", "moved_from_there_Å": 0.6, "s_electrons_gained_in_r²SCAN": 0.14, "initial-state_shift_in_r²SCAN_eV": -0.62, "of_which_the_change_from_the_perfect_film_eV": -0.58, "shift_with_the_hole_eV": {"r²SCAN": -1.02, "LAK": -1.04, "HSE06": -1.11}}, {"line": "Zn 2p of atom 57", "is": "a metal with a share of the trapped electrons", "neighbours": "O at 1.98, 2.04 and 2.09 Å; nearest metal Ga at 2.35 Å", "from_the_defect_Å": 1.25, "in_the_perfect_film": "O at 1.85, 1.93, 2.05 and 2.09 Å; nearest metal Ga at 2.68 Å", "moved_from_there_Å": 0.69, "s_electrons_gained_in_r²SCAN": 0.07, "initial-state_shift_in_r²SCAN_eV": -0.03, "of_which_the_change_from_the_perfect_film_eV": 0.12, "shift_with_the_hole_eV": {"r²SCAN": -0.66, "LAK": -0.67, "HSE06": -0.77}}], "other_atoms_within_4_Å": {"columns": "the atom (and its neighbours), its distance from the defect in Å, its initial-state shift in r²SCAN, and the change in that from the perfect film, in eV", "rows": ["O 124 (Ga2Zn) 1.81 -1.03 -0.74", "Zn 49 (3 O and 1 H, was 4 O) 1.90 -0.06 0.54", "O 156 (Ga2Zn) 2.20 -0.58 -0.01", "Ga 40 (5 O, was 4 O) 2.53 -0.53 -0.49", "Zn 62 (4 O) 2.63 0.04 0.08", "O 140 (Ga2Zn) 2.65 -0.16 -0.23", "O 78 (Ga2Zn) 2.69 -0.34 0.29", "O 115 (Ga2Zn) 2.70 0.00 -0.33", "O 112 (GaZn2) 2.74 -0.56 0.07", "O 166 (GaZn3, was GaZn2) 2.77 -0.02 0.05", "Ga 31 (4 O, was 5 O) 2.77 -0.10 0.00", "Ga 28 (4 O) 2.93 -0.03 -0.16", "O 109 (Ga3) 2.94 -0.20 -0.47", "O 163 (Ga3) 2.95 0.25 -0.23", "O 97 (Ga2Zn) 3.00 -0.04 -0.03", "O 81 (GaZn2) 3.01 -0.80 0.08", "O 116 (Ga2Zn) 3.02 0.13 -0.62", "O 158 (Ga2Zn) 3.11 -0.05 -0.30", "O 130 (Ga3) 3.34 -0.09 0.01", "Zn 69 (4 O) 3.49 -0.06 0.11", "O 94 (Ga2Zn, was Ga3) 3.64 -0.31 -0.35", "Ga 16 (4 O) 3.74 -0.07 0.13", "Zn 64 (4 O) 3.76 0.34 -0.05", "O 100 (Ga2Zn) 3.84 0.23 0.10", "O 141 (Ga2Zn) 3.87 -0.02 0.26", "Ga 15 (4 O) 3.93 -0.10 0.06", "O 96 (Ga3) 3.96 0.54 0.12", "Zn 54 (4 O, was 3 O) 3.99 0.15 -0.62"]}, "initial-state_shifts_in_r²SCAN_of_the_cell's_95_O": {"mean_change_from_the_perfect_film_of_the_19_within_4_Å_eV": -0.17, "greatest_eV": {"here": 0.85, "at_the_same_sites_in_the_perfect_film": 0.85}, "number_over_+0.8_eV": {"here": 1, "at_the_same_sites_in_the_perfect_film": 1}}, "rough_addition_to_the_shifts_beside_the_defect_if_it_were_alone,_with_no_background_or_free_carriers,_as_a_point_charge_in_the_film's_calculated_static_permittivity_eV": -0.25, "mean_seconds_for_one_hole_on_16_vCPUs,_with_the_last_two_starting_from_r²SCAN's_orbitals": {"the start in PBEsol": 302, "r²SCAN": 356, "LAK": 352, "HSE06": 2876}, "run_times": ["r²SCAN ground state, with core levels and field gradients, in VASP, 2 runs (168 atoms): 736 to 889 s each on 16 vCPUs (AMD EPYC).", "single points with a core hole in r²SCAN, then LAK, then HSE06, in VASP, 4 runs (168 atoms): 3,308 to 4,615 s each on 16 vCPUs (AMD EPYC, Intel Xeon).", "LAK ground state, with core levels and field gradients, in VASP (168 atoms): 805 s on 16 vCPUs (AMD EPYC).", "HSE06 ground state, with core levels and field gradients, in VASP (168 atoms): 3,488 s on 16 vCPUs (Intel Xeon)."]}